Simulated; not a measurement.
{"formula": "Sc2Hf3N4", "space_group": "P-3m1", "property": "shifts of the vibrations at Γ with pressure", "method": {"name": "harmonic modes at Γ, from force constants by perturbation theory in r²SCAN, in cells with 2% less and more volume, with the shape and atoms relaxed", "program": "The DFT code, with our own scripts for the modes and their slopes", "known_error": "In our only test on a metal, Sb, the slope was nearly twice the measured one, while in 14 insulators without moments, half of 62 measured slopes, all under 10 cm⁻¹ per GPa, were met within 0.4."}, "notes": ["A Grüneisen parameter is −d ln ν/d ln V, and a slope is that times the frequency over the bulk modulus, both at zero pressure and 0 K.", "In our tests, two codes' Grüneisen parameters differed by up to 0.15 for lines above 170 cm⁻¹, and mostly by up to 0.4 for those from 90 to 150, and none under 90 was compared. For a line near 90 cm⁻¹ that pressure softens fast, they were −5.9 and −4.4.", "In our tests on 20 non-magnetic metals in r²SCAN, 1.5 times the k-points along each axis changed the highest line's Grüneisen parameter by 3% or less in 18, and by 10 and 14% in the other two.", "The k-points can move a metal's low modes far: in our tests a denser mesh raised one by half in one metal, and made a large imaginary one real in another.", "The values leave out spin–orbit coupling."], "caution": "Some of these results are doubtful; see the notes after them.", "values": {"highest_mode_slope_cm-1_per_GPa": 3.3, "highest_mode_gruneisen_parameter": 1.19, "least_gruneisen_parameter_of_modes_from_50_cm-1": 0.1, "modes": [{"frequency_cm-1": 76, "symmetry": "Eg", "allowed_in": "Raman", "gruneisen_parameter": 0.1, "slope_cm-1_per_GPa": 0.0, "kinetic_energy_and_motion": "Hf 88%"}, {"frequency_cm-1": 77, "symmetry": "Eu", "allowed_in": "infrared", "gruneisen_parameter": 1.9, "slope_cm-1_per_GPa": 0.7, "kinetic_energy_and_motion": "Hf 97%"}, {"frequency_cm-1": 130, "symmetry": "A1g", "allowed_in": "Raman", "gruneisen_parameter": 1.6, "slope_cm-1_per_GPa": 1.0, "kinetic_energy_and_motion": "Hf 93%"}, {"frequency_cm-1": 133, "symmetry": "A2u", "allowed_in": "infrared", "gruneisen_parameter": 1.1, "slope_cm-1_per_GPa": 0.7, "kinetic_energy_and_motion": "Hf 96%"}, {"frequency_cm-1": 183, "symmetry": "Eu", "allowed_in": "infrared", "gruneisen_parameter": 1.84, "slope_cm-1_per_GPa": 1.6, "kinetic_energy_and_motion": "Sc 72%, Hf 20%"}, {"frequency_cm-1": 186, "symmetry": "Eg", "allowed_in": "Raman", "gruneisen_parameter": 1.65, "slope_cm-1_per_GPa": 1.4, "kinetic_energy_and_motion": "Sc 81%"}, {"frequency_cm-1": 288, "symmetry": "A1g", "allowed_in": "Raman", "gruneisen_parameter": 1.43, "slope_cm-1_per_GPa": 1.9, "kinetic_energy_and_motion": "Sc 84%"}, {"frequency_cm-1": 321, "symmetry": "A2u", "allowed_in": "infrared", "gruneisen_parameter": 1.37, "slope_cm-1_per_GPa": 2.1, "kinetic_energy_and_motion": "Sc 81%, Hf 18%"}, {"frequency_cm-1": 411, "symmetry": "A1g", "allowed_in": "Raman", "gruneisen_parameter": 1.69, "slope_cm-1_per_GPa": 3.3, "kinetic_energy_and_motion": "N 91%; stretches Sc–N and Hf–N"}, {"frequency_cm-1": 428, "symmetry": "Eu", "allowed_in": "infrared", "gruneisen_parameter": 2.05, "slope_cm-1_per_GPa": 4.1, "kinetic_energy_and_motion": "N 93%; stretches Hf–N and Sc–N"}, {"frequency_cm-1": 454, "symmetry": "A2u", "allowed_in": "infrared", "gruneisen_parameter": 1.86, "slope_cm-1_per_GPa": 4.0, "kinetic_energy_and_motion": "N 90%; stretches Sc–N and Hf–N"}, {"frequency_cm-1": 477, "symmetry": "Eu", "allowed_in": "infrared", "gruneisen_parameter": 1.53, "slope_cm-1_per_GPa": 3.4, "kinetic_energy_and_motion": "N 88%; stretches Sc–N and Hf–N"}, {"frequency_cm-1": 480, "symmetry": "Eg", "allowed_in": "Raman", "gruneisen_parameter": 1.43, "slope_cm-1_per_GPa": 3.2, "kinetic_energy_and_motion": "N 92%; stretches Sc–N and Hf–N"}, {"frequency_cm-1": 497, "symmetry": "Eg", "allowed_in": "Raman", "gruneisen_parameter": 1.51, "slope_cm-1_per_GPa": 3.5, "kinetic_energy_and_motion": "N 96%; stretches Hf–N and Sc–N"}, {"frequency_cm-1": 541, "symmetry": "A2u", "allowed_in": "infrared", "gruneisen_parameter": 1.58, "slope_cm-1_per_GPa": 4.0, "kinetic_energy_and_motion": "N 97%; stretches Hf–N and Sc–N"}, {"frequency_cm-1": 583, "symmetry": "A1g", "allowed_in": "Raman", "gruneisen_parameter": 1.19, "slope_cm-1_per_GPa": 3.3, "kinetic_energy_and_motion": "N 100%; stretches Hf–N and Sc–N"}], "bulk_modulus_GPa": 213, "percent_change_of_axes_for_1_percent_of_volume": {"a": 0.34, "c": 0.33}}, "structure": {"cell": {"a": 3.199, "c": 12.966}, "sites": [["Sc", "2d", "1/3", "2/3", 0.2038], ["Hf", "1a", 0, 0, 0], ["Hf", "2d", "1/3", "2/3", 0.5992], ["N", "2c", 0, 0, 0.3006], ["N", "2d", "1/3", "2/3", 0.9038]], "relaxed_in": "r²SCAN", "starting_structure": "a calculated one from the Alexandria database"}, "ground_state": {"method": "r²SCAN", "program": "dft", "energy_above_hull_meV_per_atom": 11, "magnetic_order": "none"}, "notes_on_the_results": {"notes": ["If it's really a metal, free electrons largely hide the infrared lines.", "A separate calculation of its harmonic spectrum, by frozen waves, found no imaginary mode at its own wavevectors."]}, "run_times": {"this_property": ["r²SCAN relaxation in a fixed cell, 7 runs (9 atoms, 972 k-points): from 10 s (3 steps) to 18 s (4 steps) on 16 vCPUs (AMD EPYC), summing to 90 s.", "r²SCAN DFPT Γ-point phonons with their ground state, 3 runs (9 atoms, 972 k-points): 6.9 to 13 min each on 16 vCPUs, summing to 30 min.", "Together these used 8.5 vCPU-hours."]}}